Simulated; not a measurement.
{"formula": "Sr3Al3Ge2SbO14", "space_group": "P321", "property": "electronic permittivity and Born charges", "method": {"name": "HSE06 perturbation theory, with the ions held, on the structure from r²SCAN", "program": "dft", "known_error": "In our tests of HSE06 on 19 crystals without moments, the electronic permittivity was typically 2% from the measured one, and at worst 35% too low."}, "notes": ["Those differ slightly, which adds to the error of any difference between the runs, and can by itself fail a check.", "The indices and the reflectance, at normal incidence, hold well below the gap and above the vibrations, and the polarisability is by Clausius and Mossotti's relation. A single permittivity is a mean over directions, and the single index and the reflectance follow from the mean electronic permittivity. The principal indices are listed lowest first, and the birefringence is their spread.", "Tensors have x along a and y in the plane of a and b, and a Born tensor is that of the atom at its site's listed position, with a row for each direction of the field. An element's sites are numbered in the structure's order.", "The structure's stability wasn't tested in HSE06.", "The values leave out spin–orbit coupling.", "The remaining notes are on the crystal's structure and ground state.", "The gap in r²SCAN is typically 20 to 30% too narrow, by our tests."], "caution": "Some of these results are doubtful; see the notes after them.", "structure": {"cell": {"a": 8.311, "c": 5.051}, "sites": [["Sr", "3e", 0.4259, 0, 0], ["Al", "3f", 0.7512, 0, 0.5], ["Ge", "2d", "1/3", "2/3", 0.4771], ["Sb", "1a", 0, 0, 0], ["O", "2d", "1/3", "2/3", 0.8167], ["O", "6g", 0.0968, 0.2195, 0.7633], ["O", "6g", 0.1586, 0.6998, 0.334]], "relaxed_in": "r²SCAN", "starting_structure": "a calculated one from the Materials Cloud three-dimensional crystals database, as copied in the data set Massive Atomic Diversity"}, "values": {"electronic_permittivity": 2.97, "refractive_index": 1.72, "principal_refractive_indices": [1.718, 1.718, 1.731], "birefringence": 0.013, "reflectance_below_the_gap": 0.07, "electronic_polarisability_Å3_per_formula_unit": 28.6, "electronic_permittivity_tensor": [[2.95, 0, 0], [0, 2.95, 0], [0, 0, 3.0]], "born_charges_e": [{"site": "Sr", "mean": 2.5, "tensor": [[2.61, 0, 0], [0, 2.54, -0.07], [0, 0.07, 2.35]]}, {"site": "Al", "mean": 2.82, "tensor": [[3.03, 0, 0], [0, 2.6, 0.39], [0, -0.21, 2.83]]}, {"site": "Ge", "mean": 3.06, "tensor": [[3.05, -0.03, 0], [0.03, 3.05, 0], [0, 0, 3.08]]}, {"site": "Sb", "mean": 4.38, "tensor": [[4.14, 0, 0], [0, 4.14, 0], [0, 0, 4.87]]}, {"site": "O1", "mean": -1.8, "tensor": [[-1.65, 0.02, 0], [-0.02, -1.65, 0], [0, 0, -2.09]]}, {"site": "O2", "mean": -1.93, "tensor": [[-1.7, 0.01, 0.27], [-0.02, -2.01, 0.38], [0.32, 0.3, -2.09]]}, {"site": "O3", "mean": -1.88, "tensor": [[-2.47, 0.22, 0.01], [0.2, -1.53, -0.08], [-0.08, -0.07, -1.64]]}]}, "ground_state": {"method": "r²SCAN", "program": "dft", "energy_above_hull_meV_per_atom": 0, "magnetic_order": "none"}, "notes_on_the_results": {"notes": ["The field's k-mesh was a little too coarse. So HSE06's response is corrected by two thirds of the change that r²SCAN shows from that mesh to a converged one, since HSE06's electronic permittivity changed by about that share in our tests. Uncorrected, the mean electronic permittivity is 2.95."]}, "run_times": {"this_property": ["HSE06 single point (23 atoms, 9 k-points): 12 s on 16 vCPUs (AMD EPYC).", "HSE06 DFPT permittivity and Born charges with their ground state (23 atoms, 9 k-points): 5.3 min on 16 vCPUs (AMD EPYC).", "r²SCAN DFPT permittivity and Born charges with their ground state (23 atoms, 9 k-points): 75 s on 4 vCPUs (AMD EPYC).", "r²SCAN DFPT permittivity and Born charges with their ground state (23 atoms, 36 k-points, further k-points of its own for the field's response): 24 s on 16 vCPUs (AMD EPYC).", "Together these used 99 vCPU-minutes."]}}